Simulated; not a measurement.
{"formula": "AuGaSe2", "space_group": "Cc", "property": "electric field gradients and quadrupole couplings", "method": {"name": "r²SCAN+rVV10", "program": "dft", "known_error": "These runs use's own PAW data, which differ from the ground state's."}, "notes": ["The gradients are for atoms at rest. Vzz is the tensor's principal value of largest size. A coupling is the size of eQVzz/h, for the isotope's tabulated quadrupole moment Q (Stone, IAEA, INDC(NDS)-0833, 2021). A site's number counts its element's sites in the structure's order.", "Spin–orbit coupling is left out, which can move the gradients at and beside Au. In our tests it moved some heavy elements' by next to nothing, and Bi's in Bi₂Se₃ by over half.", "The remaining notes are on the crystal's structure and ground state.", "The gap in r²SCAN+rVV10 is typically 20 to 30% too narrow, by our tests."], "caution": "Some of these results are doubtful; see the notes after them.", "structure": {"cell": {"a": 9.032, "b": 8.814, "c": 6.415, "beta": 131.82}, "sites": [["Au", "4a", 0, 0.0166, 0], ["Ga", "4a", 0.0891, 0.3811, 0.4598], ["Se", "4a", 0.1682, 0.3662, 0.1684], ["Se", "4a", 0.2617, 0.1699, 0.794]], "relaxed_in": "r²SCAN+rVV10", "starting_structure": "a calculated one, made by putting other elements into a structure from the Materials Project or the Crystallography Open Database and relaxing it with the learned potential PET-OMat"}, "values": {"sites": {"Au": {"Vzz_1e21_V_per_m2": -40.9, "asymmetry": 0.19, "Vzz_axis": "towards a neighbouring Se", "isotope": "197Au", "quadrupole_coupling_size_MHz": 540, "highest_NQR_line_MHz": 272}, "Ga": {"Vzz_1e21_V_per_m2": 3.25, "asymmetry": 0.91, "isotope": "69Ga", "quadrupole_coupling_size_MHz": 13.4, "highest_NQR_line_MHz": 7.59}, "Se1": {"Vzz_1e21_V_per_m2": 11.0, "asymmetry": 0.3}, "Se2": {"Vzz_1e21_V_per_m2": -20.9, "asymmetry": 0.24}}}, "ground_state": {"method": "r²SCAN+rVV10", "program": "dft", "energy_above_hull_meV_per_atom": 43, "magnetic_order": "none"}, "notes_on_the_results": {"notes": ["By Löwdin's projections in the DFT code, Au's d orbitals hold 9.73 electrons, and dxy + dx²−y² − (dxz + dyz)/2 − dz² is +0.18, with z along the axis of Vzz. These counts move charge from anions to cations, so they compare only between sites with like neighbours, and to about 0.03 electron. A positive imbalance makes Vzz more positive, but uneven p orbitals, which aren't counted, often outweigh it.", "The gradient at Au is less sure than the known error says. Those of linear gold(I) were 11 to 38% too small, and those of square-planar gold(III) up to 1.9 mm/s off, most of all where the measured one is near zero.", "Where the asymmetry is near 1, Vzz's sign and axis say little."]}, "run_times": {"this_property": ["r²SCAN+rVV10 single point with electric field gradients (8 atoms, 192 k-points): 43 s on 4 vCPUs (Intel Xeon).", "r²SCAN+rVV10 single point (8 atoms, 192 k-points): 38 s on 4 vCPUs (AMD EPYC).", "Together these used 5.4 vCPU-minutes."]}}